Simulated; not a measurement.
{"formula": "CuGa2", "space_group": "Fm-3m", "property": "optical response and colour of a metal", "method": {"name": "r²SCAN", "program": "dft", "known_error": "In our tests on 21 metals, its reflectance near 633 nm missed the measured one by 4 percentage points in the median, but by 19 to 28 in copper, TiN and AuAl₂, and in an earlier test by 38 in VN."}, "notes": ["The spectrum is that of independent particles, without local fields or spin–orbit coupling. The free electrons' damping isn't calculated, but taken as 0.1 eV. The transitions between bands are smeared by 0.1 eV, and their lifetimes, which would smooth peaks and dips, are left out.", "A reflectance is a flat surface's at normal incidence, and the colour is that of its mirror reflection in daylight. They and ε are means over polarisations. The film is free-standing and has that mean ε, and the sunlight is AM1.5G. The sphere is far smaller than the wavelength, and a value for a range is a mean over photon energy. The dip is the lowest clear local minimum from 390 to 750 nm, and its place is only rough.", "r²SCAN puts the filled d bands of Cu too high, so any transitions from them begin too low, in a true metal by some tenths of an eV.", "The lowest plasmon is taken as the first energy at which ε₁ rises through zero with an ε₂ under 2, or under 5 if that zero is sharp. The strongest peak of energy loss can lie far higher. Over 8 eV ε₁ often grazes zero, so the plasmon can be many eV wide, and another zero could have counted. Its energy hasn't been tested against measurement."], "values": {"unscreened_plasma_energy_of_free_electrons_eV": 9.13, "lowest_plasmon_eV": 14.49, "interband_onset_eV": null, "reflectance_percent": {"450 nm": 81, "550 nm": 67, "633 nm": 51, "650 nm": 54}, "permittivity_at_633_nm": {"ε1": -0.09, "ε2": 17}, "dip_in_reflectance": {"wavelength_nm": 620, "reflectance_percent": 50}, "interband_ε2": {"0.5 eV": 45, "0.75 eV": 34, "1 eV": 20, "1.25 eV": 12, "1.5 eV": 10, "2 eV": 17, "3 eV": 10, "5 eV": 4.3}, "plasmonic_quality_−ε1/ε2_at_633_nm": 0.01, "colour_CIELAB": {"L*": 84, "a*": -7, "b*": -13, "C*": 15}, "sunlight_absorbed_by_an_opaque_piece_percent": 21, "daylight_through_a_10_nm_film_percent": 12, "absorption_of_a_small_sphere_in_water_um2_per_um3": {"400 to 700 nm": 8.1, "700 to 1350 nm": 3.0}, "mean_interband_ε2_from_800_to_2500_nm": 23}, "structure": {"cell": {"a": 5.75}, "sites": [["Cu", "4a", 0, 0, 0], ["Ga", "8c", 0.25, 0.25, 0.25]], "relaxed_in": "r²SCAN", "starting_structure": "a calculated one from the Alexandria database"}, "ground_state": {"method": "r²SCAN", "program": "dft", "energy_above_hull_meV_per_atom": 0, "magnetic_order": "none"}, "notes_on_the_results": {"notes": ["The mean ε₁ first rises through zero at 1.96 eV, but with an ε₂ of 17 that is too damped to count as a plasmon. The lowest zero that is sharp, or has little loss, is the plasmon at 14.49 eV.", "Up to 8 eV, the mean ε₂ of the transitions between bands has local peaks of 42 at 2.3 eV and 5.1 at 5.5 eV. It is already over 1 at 0.3 eV, the lowest energy that is looked at, so no onset is given. A clear window, in which it stays under 1 just above the plasmon, is looked for only where the plasmon lies under 5 eV.", "Between 0.5 and 5 eV, a small sphere of it in water absorbs with its most prominent peak at 1.88 eV, where its cross-section for each volume is 14 μm² per μm³ and ε is −4.6 + 15i. By 5 eV that cross-section has risen further, to 121. The sphere's plasmon needs ε₁ near −3.5 and a small ε₂."]}, "run_times": {"this_property": ["r²SCAN single point with independent-particle optics (3 atoms, 11×11×11 k-mesh, 40 bands, k·p interpolation between the k-points): 12 s on 4 vCPUs (AMD EPYC)."]}}